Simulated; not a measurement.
{"formula": "Nb3VTe6", "space_group": "P6_322", "property": "band gap", "method": {"name": "HSE06, without phonons or spin–orbit coupling", "program": "dft", "known_error": "In our tests HSE06 left no gap in two magnets that are measured to have one of about 1 eV or more."}, "notes": ["The calculation keeps the crystal's symmetry, so it could miss a gap that needs orbitals or charges to order, or atoms to pair.", "The remaining notes are on the crystal's structure and ground state.", "r²SCAN+rVV10 can give a metal moments that are too large, or that the real one lacks, and can choose the wrong order."], "values": {"band_gap_eV": 0.0}, "structure": {"cell": {"a": 6.49, "c": 13.537}, "sites": [["Nb", "2a", 0, 0, 0], ["Nb", "4f", "1/3", "2/3", 0.0021], ["V", "2c", "1/3", "2/3", 0.25], ["Te", "12i", 0.007, 0.3341, 0.8688]], "relaxed_in": "r²SCAN+rVV10", "starting_structure": "a guess, made by putting other elements into another crystal's structure, and relaxing or resizing it with learned potentials"}, "ground_state": {"method": "r²SCAN+rVV10", "program": "dft", "energy_above_hull_meV_per_atom": 0, "band_gap_eV": 0.0, "band_gap_with_spin_orbit_eV": 0.0, "magnetic_order": "ferromagnetic"}, "notes_on_the_results": {"notes": ["The valence and conduction bands overlap, by at least 0.30 eV.", "It isn't counted as a half-metal in HSE06: the minority spin has a gap of 0.53 eV, but the Fermi level lies at or beyond its lower edge."]}, "run_times": {"this_property": ["HSE06 single point with band energies, 2 runs (20 atoms, 50 k-points, bands at 6 k-points, spin-polarised): 6.3 to 8.5 min each on 32 vCPUs (Intel Xeon).", "PBEsol+U single point (20 atoms, 18 k-points, spin-polarised): 4.5 min on 4 vCPUs (Intel Xeon).", "PBEsol+U search for the lowest filling of the orbitals (20 atoms, 18 k-points, spin-polarised, light settings): 4.3 min on 16 vCPUs (AMD EPYC).", "PBEsol+U single point, 5 runs (20 atoms, 18 k-points, spin-polarised): 50 s to 2.7 min each on 4 vCPUs (Intel Xeon), summing to 8.1 min.", "Together these used 9.9 vCPU-hours."]}}